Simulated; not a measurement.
{"formula": "FePt2Zn", "space_group": "I4/mmm", "property": "orbital make-up of the electronic states", "method": {"name": "r²SCAN, with Löwdin's projections of the states", "program": "our DFT code", "known_error": "In our tests on 61 crystals, our DFT code and VASP agreed within 0.05 eV on a centre and 1 point on a share nine times in ten, but another choice of orbitals often changes a share by 10 to 60% of itself, and typically moves a centre by 0.1 eV, or by 0.3 for an early metal's d and 0.7 for a metal's p."}, "notes": ["Our DFT code projects the states on free atoms' orbitals, made orthogonal by Löwdin's method, and our own script averages over energy, so counts and shares are approximate.", "A shell's centre is the mean energy of the middle 80% of its filled states, over all its element's atoms, and its marks are the means around their 10% and 90% points. Its count includes its share of the bonds, so a formally empty shell has one too.", "In our tests against measurement (in arXiv:1505.05245 and arXiv:2007.11150), r²SCAN put the d states of Zn and Cd 1.6 to 3.2 eV too high.", "Energies are from the Fermi level, and states are counted down to −12 eV, or −17 for Zn 3d. A shell may have gaps between its marks, so its centre is a mean and needn't be a level. Weight in a distant band can pull a mark far out, and the centre too.", "Densities of states are of both spins, and are converged to about 5%, except beside narrow peaks and in dips. Those at the Fermi level are averaged over about 0.1 eV, so beside a steep edge they take in its tail.", "The rest of the states lies in shells that aren't named, such as most elements' outer s, or in no orbital, as between the atoms. Most metals' empty p shells aren't projected on, so their neighbours' counts and shares take in part of that weight.", "These states are calculated without spin–orbit coupling, which would split Pt 5d.", "The remaining notes are on the crystal's structure and ground state.", "r²SCAN can give a metal moments that are too large, or that the real one lacks, and can choose the wrong order."], "values": {"filled_shells": {"Fe 3d": {"electrons_per_atom": 6.5, "centre_eV": -4.1, "lower_mark_eV": -6.0, "upper_mark_eV": -1.4}, "Pt 5d": {"electrons_per_atom": 9.2, "centre_eV": -3.91, "lower_mark_eV": -6.4, "upper_mark_eV": -1.9}, "Zn 3d": {"electrons_per_atom": 10.0, "centre_eV": -7.67, "lower_mark_eV": -8.0, "upper_mark_eV": -6.4}}, "states_at_the_fermi_level_per_eV_per_atom": 0.21, "mean_states_per_eV_per_atom_in_ranges_from_the_fermi_level": {"−1.5 to 0 eV": 0.34, "−0.3 to 0 eV": 0.21, "0 to 0.3 eV": 0.42, "0 to 1.5 eV": 0.79}, "shares_at_the_fermi_level_percent": {"Fe 3d": 36, "Pt 5d": 25, "Zn 3d": 1, "the rest": 38}, "states_at_the_fermi_level_per_eV_per_atom_of_its_element": {"Fe 3d": 0.3, "Pt 5d": 0.1, "Zn 3d": 0.007}}, "structure": {"cell": {"a": 3.971, "c": 7.155}, "sites": [["Fe", "2a", 0, 0, 0], ["Pt", "4d", 0, 0.5, 0.25], ["Zn", "2b", 0, 0, 0.5]], "relaxed_in": "r²SCAN", "starting_structure": "a calculated one from the Alexandria database"}, "ground_state": {"method": "r²SCAN", "program": "our DFT code", "energy_above_hull_meV_per_atom": 0, "magnetic_order": "ferromagnetic"}, "notes_on_the_results": {"notes": ["Within 1.5 eV of the Fermi level the density of states, per eV and atom and averaged over about 0.1 eV, is highest (1.24) at +0.40 eV. It stays above half of that from +0.23 to +1.33 eV. Within 1.5 eV of the Fermi level it is lowest (0.20) at −0.05 eV.", "The remaining notes are on the crystal's structure and ground state.", "Spin–orbit coupling takes the ground state's density of states at the Fermi level from 0.21 to 0.25 per eV per atom."]}, "run_times": {"this_property": ["Our DFT code, r²SCAN single point with density of states (4 atoms, 10×10×10 k-mesh, 19×19×19 k-mesh for the density of states, spin-polarised): 17 s on 16 vCPUs (AMD EPYC)."]}}